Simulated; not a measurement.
{"formula": "CeTh2O6", "space_group": "P-3m1", "property": "relaxed structure and formation energy", "method": {"name": "r²SCAN", "program": "our DFT code", "known_error": "On oxides and halides in our tests, it missed measured formation enthalpies by 0.07 eV per atom and volumes by 1% on average. Its competing phases and elements may have used any of our builds. Put on one zero, their energies agreed within 0.13 meV per atom in nine of ten, but about one magnetic run in fifty ended in another state."}, "notes": ["A learned potential took the relaxation's first steps, and DFT finished it. No distortion of lower symmetry was looked for, except any that an order of spins or orbitals brings, so the crystal may be unstable against one.", "The values with spin–orbit coupling rest on a further run, with no atom moved. All the others leave it out. In our tests on ThN and ThTe, the coupling raised the formation energy by 0.01 eV per atom in our DFT code, but by 0.06 and 0.03 in VASP.", "The hull is built from a list of measured and predicted phases of these elements, in the same method. Most of those were relaxed by a learned potential and then loosely by DFT, which in a few left the potential's cell as it was.", "In our tests the cohesive energies of Th to Cm missed by up to 1 eV per atom.", "A label such as O1 counts that element's sites, in the structure's order.", "The formation energy is relative to fcc Ce, fcc Th and O₂ molecules.", "The relaxed crystal is itself among the listed phases, one from the Materials Project.", "Thorium has no stable isotope, so this crystal is radioactive.", "The gap in r²SCAN is typically 20 to 30% too narrow, by our tests.", "With spin–orbit coupling a gap in r²SCAN is usually too narrow, so it needn't be nearer the real one than the gap without."], "structure": {"cell": {"a": 3.928, "c": 9.596}, "sites": [["Ce", "1a", 0, 0, 0], ["Th", "2d", "1/3", "2/3", 0.3297], ["O", "2c", 0, 0, 0.2446], ["O", "2d", "1/3", "2/3", 0.0793], ["O", "2d", "1/3", "2/3", 0.585]], "relaxed_in": "r²SCAN", "before_relaxation": {"source": "a calculated one from the Alexandria database", "space_group": "P-3m1", "cell": {"a": 3.943, "c": 9.628}, "sites": [["Ce", "1a", 0, 0, 0], ["Th", "2d", "1/3", "2/3", 0.33], ["O", "2c", 0, 0, 0.2451], ["O", "2d", "1/3", "2/3", 0.0797], ["O", "2d", "1/3", "2/3", 0.5848]]}}, "values": {"formation_energy_eV_per_atom": -4.028, "energy_above_hull_meV_per_atom": 7, "cohesive_energy_eV_per_atom": 7.68, "band_gap_eV": 2.21, "gap_is_direct": false, "least_direct_gap_eV": 2.26, "density_g_per_cm3": 9.07, "volume_Å3_per_atom": 14.25, "magnetic_order": "none", "formation_energy_with_spin_orbit_eV_per_atom": -4.029, "band_gap_with_spin_orbit_eV": 2.07, "least_direct_gap_with_spin_orbit_eV": 2.13, "dimensions_of_bonding": 3, "is_polar": false, "nearest_neighbours_Å": {"Ce–O": 2.35, "Th–O": 2.4}, "neighbours": {"Ce": "8 O (2 at 2.35 and 6 at 2.39 Å) [CeO₈ cube]", "Th": "8 O (1 at 2.40, 6 at 2.41 and 1 at 2.45 Å) [ThO₈ cube]", "O1": "1 Ce at 2.35 Å and 3 Th at 2.41 Å", "O2": "3 Ce at 2.39 Å and 1 Th at 2.40 Å", "O3": "4 Th (3 at 2.41 and 1 at 2.45 Å)"}, "shortest_distances_of_other_pairs_Å": {"Ce–Th": 3.89, "Ce–Ce": 3.93, "Th–Th": 3.93}, "lowest_mixture_of_other_formulas": [{"formula": "ThO2", "space_group": "Fm-3m", "share_of_atoms": 0.667, "formation_energy_eV_per_atom": -4.194, "structure_is_from": "the Materials Project"}, {"formula": "CeO2", "space_group": "Fm-3m", "share_of_atoms": 0.333, "formation_energy_eV_per_atom": -3.718, "structure_is_from": "the Materials Project"}], "energy_above_that_mixture_meV_per_atom": 7}, "notes_on_the_results": {"notes": ["Through its 8 O, Ce shares edges with 6 Ce and 6 Th. Through its 8 O, Th shares edges with 3 Ce and 9 Th.", "Another structure of this formula, one from the Materials Project in space group Immm, is level with the crystal, and has nearly the same volume.", "No moments survive from a start with parallel spins.", "The band gap is indirect, from a point near k = (0, 0.26, 0.05) to M. The least direct gap lies at a point near k = (0.27, 0.27, 0). Here k is in the reciprocal axes of the conventional cell."]}, "run_times": {"relaxation_and_ground_state": ["The learned potential PET-MAD, first guess at the structure, which DFT may not use (9 atoms): 9 s on 4 vCPUs (AMD EPYC).", "Our DFT code, r²SCAN single point, 3 runs (9 atoms): from 5 s (50 k-points) to 9 s (400 k-points) on 4 vCPUs (AMD EPYC), summing to 22 s.", "Our DFT code, r²SCAN relaxation (9 atoms, 72 k-points, 4 steps): 12 s on 4 vCPUs (AMD EPYC).", "Our DFT code, r²SCAN single point with band energies, 3 runs (9 atoms, 72 k-points): from 6 s (bands at 21 k-points) to 8 s (bands at 78 k-points) on 4 vCPUs (AMD EPYC), summing to 21 s.", "Our DFT code, r²SCAN+SOC single point with band energies (9 atoms, 50 k-points, bands at 11 k-points): 10 s on 4 vCPUs (AMD EPYC).", "Our DFT code, r²SCAN+SOC single point with band energies (9 atoms, 50 k-points, with a search for the band edges over many further k-points): 5 s on 16 vCPUs (Intel Xeon).", "Together these used 6.3 vCPU-minutes."]}}